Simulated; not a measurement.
{"formula": "Ti5Co6In", "space_group": "Cmmm", "property": "magnetocrystalline anisotropy and orbital moments", "method": {"name": "r²SCAN with spin–orbit coupling, in the projected form, by second variation, summed by tetrahedra, without the spins' canting", "program": "dft", "known_error": "On 20 ferromagnetic metals in our tests, given their measured structures and orders, it had the measured easy direction for 16 and the anisotropy constant within a factor of two for 10, but another order can reverse its sign. r²SCAN has no unique form for spins that can tilt. On 60 random magnets with small cells, in the DFT code but with smearing, older PAW data and coarser k-meshes, the spin–orbit part in its multicollinear form, which we trust less, differed from the projected form's by a median of 21%, and had the other sign for 6."}, "notes": ["The anisotropy field is 2K/M, the magnetic hardness is √(K/μ₀M²), and the bound on the energy product is for a coercivity as large as that field.", "The anisotropy is for 0 K, and includes the dipolar energy. We haven't tested the orbital moments against measurements.", "An element's sites are numbered as they come in the structure.", "The remaining notes are on the crystal's structure and ground state.", "r²SCAN puts the magnetic metals Cr, Fe and Co too low in energy beside many of their compounds, so one that has been made can seem unstable, most of all where that element is among its competing phases.", "r²SCAN can give a metal moments that are too large, or that the real one lacks, and can choose the wrong order."], "values": {"anisotropy_constant_MJ_per_m3": 0.033, "anisotropy_energy_meV_per_magnetic_atom": 0.0057, "easy_axis": "c", "hard_axis": "b", "direction_is_clear_of_the_k_point_error": true, "anisotropy_field_T": 0.23, "magnetic_hardness_parameter": 0.57, "bound_on_the_energy_product_kJ_per_m3": 25, "spin_magnetisation_T": 0.36, "orbital_moments_μB": {"spins along c": {"Ti1": -0.013, "Ti2": -0.012, "Ti3": -0.013, "Co1": 0.041, "Co2": 0.042, "In": 0.003}, "spins along a": {"Ti1": -0.01, "Ti2": -0.012, "Ti3": -0.014, "Co1": 0.042, "Co2": 0.041, "In": 0.002}}}, "structure": {"cell": {"a": 4.243, "b": 12.759, "c": 6.019}, "sites": [["Ti", "2a", 0, 0, 0], ["Ti", "4i", 0, 0.3326, 0], ["Ti", "4j", 0, 0.3359, 0.5], ["Co", "4l", 0, 0.5, 0.2311], ["Co", "8n", 0, 0.1738, 0.2445], ["In", "2d", 0, 0, 0.5]], "relaxed_in": "r²SCAN", "starting_structure": "a calculated one from the Alexandria database"}, "ground_state": {"method": "r²SCAN", "program": "dft", "energy_above_hull_meV_per_atom": 3, "magnetic_order": "ferromagnetic"}, "notes_on_the_results": {"notes": ["Spin–orbit coupling is added to the collinear state by second variation. In r²SCAN the spin moments within atomic spheres are Ti1 −0.24, Ti2 −0.34, Ti3 −0.32, Co1 1.29, Co2 1.36 μB. The magnetic atoms are taken to be those of Co1 and Co2.", "The easiest direction is c. Spins along a cost 0.0057 meV per magnetic atom more, and along b, the hardest, 0.0097. The barrier between the first two is K = 0.0334 MJ/m³, to within about 0.0039 from the k-points and how they are summed.", "In meV per magnetic atom, the energy along a less that along c is made of +0.0039 from spin–orbit coupling in second variation with smearing, +0.0013 from removing the smearing and +0.0004 from the dipolar fields between the atoms (without a sample's shape). Half the change in each element's spin–orbit energy is Ti +0.0027, Co −0.0051, In +0.0062. That splits what two elements cause together equally between them, and would add up to the first part if second order were exact.", "Orbital moments are means over a site's atoms, projected on orthogonalised (Löwdin) atomic orbitals, in second variation, and positive where parallel to the atom's spin.", "The dipolar part is summed over the spin density of the run without spin–orbit coupling. It leaves out each atom's field on itself, taking an atom to be all the points that lie nearest to it. With touching spheres as the atoms, it would be +0.0006 meV per magnetic atom, in place of +0.0004.", "In its projected form, r²SCAN sees the spin density only along the direction that is being tested, so a tilt of the spins away from that direction has no exchange field. Symmetry lets the spins cant when they lie along some of these directions. The projected form leaves out the energy of that canting, which can exceed the whole anisotropy, and reverse its sign.", "The finest k-mesh has 2,400 points. The directions' energies are summed on it by tetrahedra, which have no smearing but converge more slowly with the k-mesh. The density, the spin and orbital moments and the elements' shares have a Gaussian smearing of 0.1 eV. The PAW data and the cutoff, of 561 eV, are the defaults of the DFT code."]}, "run_times": {"this_property": ["r²SCAN single point (12 atoms, 300 k-points, spin-polarised): 22 s on 8 vCPUs (Intel Xeon).", "NumPy and SciPy, dipolar sum over the spin density: 4 s on 8 vCPUs (Intel Xeon).", "r²SCAN single point with force-theorem magnetic anisotropy, continued from the converged state (12 atoms, 300 k-points, 2,400-point k-mesh for the non-self-consistent bands, spin-polarised): 4.1 min on 8 vCPUs (Intel Xeon).", "Together these used 37 vCPU-minutes."]}}